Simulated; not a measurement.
{"formula": "CaMg2Ag2Sn2", "space_group": "R-3m", "property": "Mössbauer parameters", "of": {"nucleus": "119Sn"}, "method": {"name": "r²SCAN", "program": "dft", "known_error": "In our tests its isomer shifts missed 27 measured ones by 0.12 mm/s on average, and its splittings were typically a quarter off, and too large for tin(II)."}, "notes": ["The parameters are for atoms at rest. Velocities are for the γ ray of 23.87 keV. The splitting has the sign of eQVzz, for the excited level's tabulated quadrupole moment Q of −132 mb (Stone, IAEA, INDC(NDS)-0833, 2021).", "The isomer shift is against CaSnO₃ or SnO₂, from the density at the nucleus by a straight line that is fitted to the measured shifts of 27 sites. How well it ranks similar crystals hasn't been tested.", "Spin–orbit coupling is left out, which can move the gradients at and beside Sn. In our tests it moved some heavy elements' by next to nothing, and Bi's in Bi₂Se₃ by over half."], "structure": {"cell": {"a": 4.696, "c": 25.384}, "sites": [["Ca", "3a", 0, 0, 0], ["Mg", "6c", 0, 0, 0.1373], ["Ag", "6c", 0, 0, 0.4379], ["Sn", "6c", 0, 0, 0.2572]], "relaxed_in": "r²SCAN", "starting_structure": "a calculated one from the Alexandria database"}, "values": {"sites": {"Sn": {"isomer_shift_mm_per_s": 1.91, "quadrupole_splitting_mm_per_s": null}}}, "ground_state": {"method": "r²SCAN", "program": "dft", "energy_above_hull_meV_per_atom": 15, "magnetic_order": "none"}, "notes_on_the_results": {"notes": ["At Sn the calculation gives a quadrupole splitting of −0.01 mm/s, from Vzz = +0.180 along c (towards a neighbouring Mg) and η = 0 (a coarser mesh of k-points changes it by 0.02 mm/s), with Vzz in 10²¹ V/m². The mesh changes the quadrupole splitting by more than its size, so it isn't given as a value.", "By Löwdin's projections, Sn's valence shell holds 1.60 s and 3.83 p electrons, of which the p orbital along the axis of Vzz holds 1.30 electrons, and the two across it 1.26 each on average. These counts move charge from anions to cations, so they compare only between sites with like neighbours, and to about 0.03 electron. In our tests an imbalance of under 0.2 electron followed the gradient poorly. In a few test crystals an s electron was worth about +3.6 mm/s of shift, and a p electron −0.4."]}, "run_times": {"this_property": ["r²SCAN single point with electric field gradients (7 atoms, 2,916 k-points): 14 s on 16 vCPUs (AMD EPYC).", "r²SCAN single point with electric field gradients (7 atoms, 1,323 k-points): 19 s on 4 vCPUs (AMD EPYC).", "r²SCAN single point (7 atoms, 578 k-points): 19 s on 4 vCPUs (AMD EPYC).", "Together these used 6.3 vCPU-minutes."]}}